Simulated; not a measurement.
{"formula": "Sr(OH)2", "space_group": "Pnma", "property": "point defect", "of": {"defect": "Li on Sr's site"}, "method": {"name": "HSE06 supercell at one k-point, with the atoms held where r²SCAN left them after a search in PBEsol, and corrected for its size", "program": "VASP 6.6.1, with our DFT code for the band gap and the permittivities, and pydefect 0.10.1 for the correction", "known_error": "Only two deep acceptors' levels were checked, which were 0.06 and 0.13 eV deeper than measured; it binds localised holes less deeply than our study in r²SCAN, by up to 2 eV in the widest gaps."}, "notes": ["Charges from +1 to −1 were calculated, in a supercell of 80 atoms whose images lie 9.9 Å apart. There, at one mean-value k-point, away from Γ, VASP relaxed eight defect structures with PBEsol, and then, with r²SCAN, the best at each charge that the defect held. A relaxation stops, often at its first step in the second functional, once it is predicted to gain under 4 meV more in the first or 8 meV in the second, and that gain is counted. One that runs out of steps may have up to 50 meV left. The size correction (after Kumagai and Oba) uses a static permittivity of 8.8 to 9.6 by axis.", "Only the nearest neighbours are listed, so longer bonds may be left out.", "The remaining notes are on the crystal's structure and ground state.", "The gap in r²SCAN is typically 20 to 30% too narrow, by our tests."], "caution": "Some of these results are doubtful; see the notes after them.", "structure": {"cell": {"a": 9.833, "b": 3.915, "c": 6.041}, "sites": [["Sr", "4c", 0.1602, 0.25, 0.102], ["O", "4c", 0.3737, 0.25, 0.8706], ["O", "4c", 0.3939, 0.25, 0.3473], ["H", "4c", 0.4093, 0.25, 0.1885], ["H", "4c", 0.4717, 0.25, 0.8718]], "relaxed_in": "r²SCAN", "starting_structure": "a calculated one from the Materials Project"}, "values": {"host_band_gap_eV": 5.92, "stable_charges": [0, -1], "further_charges_may_be_stable": true, "transition_levels": [{"charges": "0/-1", "above_valence_band_eV": 0.89, "below_conduction_band_eV": 5.03}]}, "ground_state": {"method": "r²SCAN", "program": "our DFT code", "energy_above_hull_meV_per_atom": 0, "magnetic_order": "none"}, "notes_on_the_results": {"notes": ["VASP then ran HSE06 on two of the defect's structures and on the perfect cell, with the atoms held. Those are the states that were stable in r²SCAN or might become so, and the hybrid hasn't tested any other charge. The valence-band top is the perfect cell's highest level, moved by r²SCAN's step from its k-point to the true top, and the gap of 5.9 eV is HSE06's by our DFT code.", "As the Fermi level rises through the gap, the defect's charge goes from 0 to −1. (0/−1) lies 0.89 eV above the valence-band top and 5.03 eV below the conduction-band bottom. No positive state was found to be stable in the gap (but no starting structure put a second hole into the first one's distortion).", "Counting from the valence-band top, the study from r²SCAN's energies, in the same gap, has (0/−1) at 1.82 eV. That study's energy at a charge of 0 isn't plain r²SCAN's, whose self-interaction tends to spread a carrier. The trapped hole's energy is taken from its orbital, as calculated in the same structure without that carrier.", "At a charge of −1, it has 3 O at 1.93 to 1.98 Å and 1 H at 2.59 Å, where Sr had 4 H at 2.50 to 2.86 Å and 7 O at 2.52 to 2.73 Å (of which 4 O are now 3.02 to 3.71 Å away and 3 H are now 3.26 to 3.29 Å away), and lies 1.0 Å off the site. At a charge of 0, with one unpaired electron and 88% of the atoms' spin on one O, it has 4 O at 1.91 to 2.75 Å and 2 H at 2.63 Å, where Sr had 4 H at 2.50 to 2.86 Å and 7 O at 2.52 to 2.73 Å (of which 3 O are now 3.09 to 3.64 Å away and 2 H are now 3.08 to 3.45 Å away), and lies 1.0 Å off the site, and one H atom has moved 1.1 Å towards the defect's site.", "At a charge of 0, HSE06 leaves a force of 0.7 eV/Å, net of any in the perfect cell, on an atom, so that state might gain up to some tenths of an eV by relaxing. With self-interaction taken out, the study in r²SCAN traps a hole 1.82 eV from the valence-band top, at a charge of 0. Methods can differ by half an eV or more on such a carrier, even on one structure.", "HSE06 often makes so wide a gap too narrow, by a few tenths of an eV or, in the widest, by over 2 eV, so levels may lie further from one edge or both than is given, and one just inside the true gap may be missed.", "The remaining notes are on the crystal's structure and ground state.", "An estimate puts this formula's other structure higher. It rests on a stored DFT result in ABINIT's r²SCAN, shifted by a fit to the scale of our DFT code's r²SCAN. Only the shift depends on a structure that a learned potential relaxed."]}, "run_times": {"this_property": ["Our DFT code, r²SCAN single point (20 atoms, 40 k-points): 6 s on 4 vCPUs (Intel Xeon).", "Our DFT code, HSE06 single point with band energies (20 atoms, 30 k-points, bands at 2 k-points): 36 s on 16 vCPUs (AMD EPYC).", "Our DFT code, r²SCAN single point with band energies (20 atoms, 96 k-points, bands at 4 k-points): 15 s on 4 vCPUs (Intel Xeon).", "Our DFT code, r²SCAN DFPT Γ-point phonons, permittivity and Born charges with their ground state (20 atoms, 40 k-points, further k-points of its own for the field's response): 32 s on 16 vCPUs (AMD EPYC).", "pydefect, finite-size charge corrections, 19 runs: 1 to 5 s each on 4 vCPUs, summing to 50 s.", "Its runs, timed or not, include those on the perfect crystal, and the semilocal search for the defect's structures."]}}